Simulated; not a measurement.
{"formula": "WMoTe2Se2", "space_group": "P3m1", "property": "spin–orbit splittings at the band edges", "method": {"name": "r²SCAN with spin–orbit coupling", "program": "dft", "known_error": "In our tests on 11 semiconductors with no atom heavier than tellurium, r²SCAN's split-off energies were typically 5% under the measured ones (in Carrier and Wei, arXiv:cond-mat/0403409), while its gaps are usually too narrow, and its spin splittings have had only one test against measurement (Sakano et al., arXiv:1205.3005)."}, "notes": ["The bands, and so the gap, were made self-consistent with spin–orbit coupling, with no atom moved.", "The remaining notes are on the crystal's structure and ground state.", "The ground state's two gaps alone don't show whether spin–orbit coupling has inverted the bands.", "With spin–orbit coupling a gap in r²SCAN+rVV10 is usually too narrow, unless the bands are inverted, so it needn't be nearer the real one than the gap without."], "caution": "Some of these results are doubtful; see the notes after them.", "structure": {"cell": {"a": 3.415, "c": 27.351}, "sites": [["W", "1a", 0, 0, 0], ["W", "1b", "1/3", "2/3", 0.2505], ["Mo", "1a", 0, 0, 0.5], ["Mo", "1b", "1/3", "2/3", 0.7495], ["Te", "1a", 0, 0, 0.1829], ["Te", "1a", 0, 0, 0.3181], ["Te", "1a", 0, 0, 0.6821], ["Te", "1a", 0, 0, 0.8169], ["Se", "1b", "1/3", "2/3", 0.0595], ["Se", "1b", "1/3", "2/3", 0.4407], ["Se", "1b", "1/3", "2/3", 0.5593], ["Se", "1b", "1/3", "2/3", 0.9405]], "relaxed_in": "r²SCAN+rVV10", "starting_structure": "a calculated one from the Alexandria database"}, "values": {"r²SCAN_gap_without_the_coupling_eV": 0.4, "r²SCAN_gap_with_the_coupling_eV": 0.17, "valence_top_at": "K", "conduction_bottom_at": "K", "valence_spin_splitting_meV": 430, "conduction_spin_splitting_meV": 18}, "ground_state": {"method": "r²SCAN+rVV10", "program": "dft", "energy_above_hull_meV_per_atom": 53, "magnetic_order": "none"}, "notes_on_the_results": {"notes": ["In so narrow a gap the coupling may have inverted the bands, which this calculation doesn't check.", "Without the coupling, neither edge is a threefold level that lies clear of the other bands, so no split-off energy is given.", "Spins at the valence edge: the next level's spin isn't opposed to the edge's. The edge and the nearest level with an opposed spin lie 425 meV apart, with their spins along [0 0 1]. The edge is a valley away from the k-points at which time reversal makes them meet, so it has no linear coefficient.", "Spins at the conduction edge: the band's two branches lie 18 meV apart, with their spins along [0 0 1]. The edge is a valley away from the k-points at which time reversal makes them meet, so it has no linear coefficient.", "The remaining notes are on the crystal's structure and ground state.", "Another structure of this formula, one from the Materials Project in space group P-3m1, lies 18 meV per atom below the crystal.", "In r²SCAN+rVV10, a gap as narrow as this crystal's is often half the real one, or less."]}, "run_times": {"this_property": ["r²SCAN single point, 2 runs (12 atoms): 19 s (49 k-points) and 37 s (144 k-points) on 4 vCPUs (Intel Xeon).", "r²SCAN single point with band energies (12 atoms, 144 k-points, bands at 65 k-points): 32 s on 16 vCPUs (Intel Xeon).", "r²SCAN single point with band energies (12 atoms, 144 k-points, bands at 23 k-points): 42 s on 4 vCPUs (Intel Xeon).", "r²SCAN+SOC single point with band energies (12 atoms, 64 k-points, with a search for the band edges over many further k-points): 84 s on 16 vCPUs (Intel Xeon).", "Together these used 37 vCPU-minutes."]}}